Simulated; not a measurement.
{"molecule": "GePhCl3", "what": "The cross section and rate for the ionisation of trichloro(phenyl)germane by electrons, with its polarisability, in the gas", "formula": "C6H5Cl3Ge", "ligands": {"Ph": "phenyl"}, "about": "Each species is calculated as one molecule in vacuum, in its lowest form found. Molecules are chosen to fill series, and some have never been made.", "series": ["The ions of MPhCl3, in the gas", "The ions of GeCl3X, in the gas", "The ions of GePhX3, in the gas"], "method": {"structure": "The lowest form found of the neutral, a singlet, from starts that the learned potential OrbMol-v2 proposed. It was relaxed in ωB97X-D3(BJ), in PySCF.", "cross_section": "The binary-encounter-Bethe (BEB) model of Kim and Rudd (Phys. Rev. A 50, 3954), a formula with no fitted constant, on the binding and kinetic energies of Hartree–Fock orbitals from PySCF 2.15.1. Those are in def2-TZVP. The level with the largest share (99%) of the orbital that ωB97X-D3(BJ)'s ion lacks is moved to ωB97M-V's vertical ionisation energy, as is any that lies above that, and the others keep Hartree–Fock's energies, which are often too deep. The rates depend strongly on those levels, so they're rougher than the peak. It's the total over all the ions that a collision gives, but leaves out excitation followed by autoionisation. Orbitals of like energies are listed together. Atoms beyond Ne have that basis uncontracted, and SBKJC core potentials, after Huo and Kim (Chem. Phys. Lett. 319, 576). Ionisation from those cores is left out.", "on_G₀W₀'s_levels": "The same sum, on ωB97X-D3(BJ)'s orbitals in that basis, with their binding energies from PySCF's G₀W₀ (density-fitted, by analytic continuation), and with no level moved. Each estimates a band of the photoelectron spectrum, without spin–orbit coupling, though beyond about 20 eV a real band often breaks up into satellites. Levels that DFT puts deeper than 40 eV only keep DFT's energies, and are marked so. A level's make-up is Löwdin's, in the free atoms' orbitals.", "dipole_and_polarisability": "ωB97M-V without its VV10 term, in PySCF, with all electrons in x2c-TZVPPall and diffuse functions. The polarisability is the electronic part alone, from the dipole in small static fields."}, "checks_against_measurements": ["On 13 measured peak cross sections of main-group molecules (etchants, CO2 and halides of Si, Ga, Ge and Sn), BEB on Hartree–Fock's levels is off by a mean of 1.54 Å² (20.6%), and it misses the limits that were set beforehand (20% in values, 50% in their differences, and 85% of those with the right sign). Its mean signed error is -9.8%, and its largest is 3.71 Å². Its differences between related molecules are 38% off, and 10 of the 11 that are clearly not zero have the right sign. On those 13, BEB on G₀W₀'s levels is off by 22.7%, and misses the limits too. On 7 more (alcohols, oxides of nitrogen and C2H2), which are too few to judge, the two are off by 12.5% and 20.6%, or 16.1% and 19.5% with a rough value for SiMe4.", "The rates, and the cross sections away from the peak, aren't checked.", "On 240 measured photoelectron bands up to 20 eV, of 50 small closed-shell molecules with no metal (matched in order), G₀W₀ is off by a mean of 0.24 eV (1.6%) and at most 1.0 eV, which passes the limit of 3% that was set beforehand. On 58 measured first bands of closed shells, many with heavy atoms, G₀W₀ is off by a mean of 0.15 eV (1.3%) and at most 0.5 eV, which passes the limit of 3% that was set beforehand. Radicals' aren't checked.", "On 16 measured polarisabilities (of hydrides, halides, three metallocenes and OsO4), ωB97M-V is off by a mean of 0.31 Å³ (3.6%), which passes the limit of 6% that was set beforehand, as do its trends. It had no case like this one, so this counts as unchecked."], "vertical_ionisation_energy_eV": {"ωB97M-V": 9.72, "PBE0-D3(BJ)": 9.67, "r²SCAN-D4": 9.53, "B2GP-PLYP-D3(BJ)": 9.79}, "Hartree–Fock_orbitals_[binding_eV,kinetic_eV,electrons]": [[9.8, 28.0, 2, "moved to the ionisation energy"], [10.0, 28.1, 2], [12.3, 30.7, 2], [12.5, 24.4, 4], [12.7, 24.4, 2], [13.3, 22.8, 4], [14.0, 28.5, 2], [14.1, 37.1, 2], [14.3, 23.7, 2], [15.1, 21.3, 4], [15.9, 29.6, 2], [16.6, 32.1, 2], [17.6, 32.5, 2], [17.7, 39.0, 2], [19.0, 25.4, 2], [20.2, 22.3, 2], [23.1, 38.1, 4], [28.2, 41.9, 4], [29.6, 14.7, 4], [30.8, 13.6, 2], [32.0, 38.2, 2], [306.5, 435.9, 12]], "BEB_cross_section_Å²": {"10 eV": 0.0476, "12 eV": 0.656, "15 eV": 2.78, "20 eV": 7.99, "30 eV": 15.6, "50 eV": 21.9, "70 eV": 23.2, "100 eV": 22.5, "200 eV": 17.7, "500 eV": 10.2, "1000 eV": 6.18}, "its_peak": {"eV": 73, "Å²": 23.3}, "BEB_rate_coefficient_for_Maxwellian_electrons_m³_per_s": {"kT = 2 eV": {"value": 4.5e-16, "with_the_methods'_highest_and_lowest_ionisation_energies": [4.5e-16, 4.7e-16]}, "kT = 3 eV": {"value": 4e-15, "with_the_methods'_highest_and_lowest_ionisation_energies": [4e-15, 4.1e-15]}, "kT = 5 eV": {"value": 2.8e-14, "with_the_methods'_highest_and_lowest_ionisation_energies": [2.8e-14, 2.9e-14]}, "kT = 10 eV": {"value": 1.5e-13, "with_the_methods'_highest_and_lowest_ionisation_energies": [1.5e-13, 1.6e-13]}}, "on_G₀W₀'s_levels": {"G₀W₀_levels_[binding_eV,kinetic_eV,electrons,make-up]": [[9.9, 30.2, 4, "96% C 2p"], [11.4, 31.5, 2, "52% Cl 3p, 37% C 2p"], [11.7, 24.7, 4, "98% Cl 3p"], [11.9, 24.8, 2, "97% Cl 3p"], [12.4, 22.9, 4, "98% Cl 3p"], [12.9, 29.6, 2, "44% Cl 3p, 35% C 2p"], [12.9, 37.7, 2, "68% C 2p, 29% H 1s"], [13.3, 24.4, 2, "61% C 2p, 30% Cl 3p"], [14.0, 22.0, 4, "61% Cl 3p"], [14.5, 29.4, 2, "51% C 2p, 20% Cl 3p"], [15.1, 32.8, 2, "71% C 2p, 24% H 1s"], [15.7, 38.9, 2, "93% C 2p"], [16.0, 34.1, 2, "41% C 2p, 34% H 1s"], [17.3, 25.8, 2, "38% C 2p"], [18.3, 23.0, 2, "42% C 2p"], [20.2, 38.1, 4, "50% C 2p, 29% C 2s"], [24.1, 42.6, 4, "58% C 2s, 26% C 2p"], [24.9, 14.9, 4, "86% Cl 3s"], [26.1, 15.3, 2, "66% Cl 3s"], [27.0, 36.9, 2, "67% C 2s"], [280.4, 435.4, 12, "99% C 1s", "DFT's"]], "BEB_cross_section_Å²": {"10 eV": 0.0397, "12 eV": 0.745, "15 eV": 3.85, "20 eV": 10.0, "30 eV": 18.6, "50 eV": 25.4, "70 eV": 26.5, "100 eV": 25.5, "200 eV": 19.7, "500 eV": 11.3, "1000 eV": 6.82}, "its_peak": {"eV": 70, "Å²": 26.5}, "BEB_rate_coefficient_for_Maxwellian_electrons_m³_per_s": {"kT = 2 eV": 5.8e-16, "kT = 3 eV": 5.1e-15, "kT = 5 eV": 3.5e-14, "kT = 10 eV": 1.9e-13}, "agreement": "Its first level, at 9.82 eV, is 1% above ωB97M-V's vertical ionisation energy. Its peak is 14% above that on Hartree–Fock's levels, and its rate at kT = 3 eV is 28% above theirs."}, "in_ωB97M-V": {"dipole_moment_D": 3.51, "mean_polarisability_Å³": 20.8}, "atoms_in_ωB97X-D3(BJ)_Å": "Ge 0.000 0.000 0.000; C 2.815 -0.530 0.290; C 4.135 -0.630 -0.149; C 4.446 -0.381 -1.488; C 3.440 -0.032 -2.391; C 2.117 0.070 -1.957; C 1.805 -0.178 -0.615; H 2.571 -0.733 1.337; H 4.924 -0.906 0.556; H 5.482 -0.461 -1.831; H 3.685 0.160 -3.439; H 1.329 0.336 -2.666; Cl -0.407 1.935 0.788; Cl -0.417 -1.390 1.555; Cl -1.384 -0.325 -1.582", "run_times": ["ωB97X-D3(BJ) relaxations of a neutral species, with its vibrations, and its single points in four functionals and with spin–orbit coupling, and its ions at that structure, its Hartree–Fock orbitals and its dipole in small fields, in PySCF (15 atoms): 1,438 s on 8 vCPUs (AMD EPYC).", "ωB97X-D3(BJ) single points of a neutral and its cation, with the neutral's Hartree–Fock orbitals and G0W0 levels, in PySCF (15 atoms): 358 s on 8 vCPUs (AMD EPYC)."]}